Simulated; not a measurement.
{"material": "amorphous Si₅₈Al₃₅Ca₇ oxynitride with 14% N", "family": "silicate glasses and oxynitrides", "design": {"base": "Si", "second": "Ca", "second_percent": 7, "third": "Al", "third_percent": 35, "fourth": null, "fourth_percent": 0, "nitrogen": 14}, "nominal_atomic_percent": {"Al": 13.26, "Ca": 2.65, "N": 8.7, "O": 53.43, "Si": 21.97}, "method": "One cell of this glass, which learned potentials quenched from the melt and DFT then relaxed. One cell's values scatter about the glass's. Springs kept the hot anions from pairing. So fast a quench leaves more disorder than a real glass has, and the composition may really crystallise or unmix. VASP then calculated the cells in r²SCAN+rVV10 at one k-point, without spin. A cell counts as relaxed if no force is over 0.15 eV/Å. A learned potential proposes how the ions follow a strain or a field, and directions in which it slides are pinned. That can leave one cell's modulus a fifth too high. The moduli are Voigt's averages, an upper bound. Neighbours are counted within 1.32 times the cation's usual distance to its three nearest anions, and their means are over the cations. The mean bond length averages each kind of bond's median. The formation energy is from the elements' crystals and molecules, whose runs had their own cutoff and k-meshes, with no correction. The electrons' responses are plain r²SCAN's. The spectrum is of independent electrons on a finer mesh, with the empty bands raised by HSE06's shift. Tauc's line is fitted where α is 30,000 to 200,000 per cm, and no gap is given where it ends well below the cells' lowest transitions. The index is at 633 nm, from ε∞ in a finite field, with that spectrum's dispersion.", "check_against_measurements": {"summary": "Against measurements on dense films and bulk glasses of oxides and oxynitrides, this method's mean error, and its root-mean-square error in a change, were: density 1% low and 5% (45 cases); Young's modulus 18% low and 21% (29 cases); index 1% high and 3% (34 cases); dielectric constant κ 3% low and 37% (76 cases); Tauc gap 13% low and 23% (31 cases, and 1 with no value). Over amorphous materials of all sorts, they were 1% high and 2% for 50 bond lengths, and 1% high and 13% for 53 coordination numbers. No formation energy or thermal conductivity was compared.", "properties": {"density": {"bar": "met", "least_change_taken_as_resolved": "12%"}, "Young's modulus": {"bar": "missed, with an error in a change of 21% (23% among films), against a bar of 11% and 64% for predicting no change", "least_change_taken_as_resolved": "26%"}, "refractive index": {"bar": "missed, with an error in a change of 4.1% among films, against a bar of 3.5% and 19% for predicting no change", "least_change_taken_as_resolved": "7%"}, "dielectric constant κ": {"bar": "missed, with an error in a change of 37% (45% among films), against a bar of 15% and 90% for predicting no change", "least_change_taken_as_resolved": "57%"}, "Tauc gap": {"bar": "missed, with an error in a change of 23%, against a bar of 9% and 39% for predicting no change", "least_change_taken_as_resolved": "26%"}, "mean bond length": {"bar": "missed, with an error in a change of 2.7% among films, against a bar of 2% and 22% for predicting no change", "least_change_taken_as_resolved": "4%"}, "mean coordination number": {"bar": "missed, with an error in a change of 13% (15% among films), against a bar of 10% and 69% for predicting no change", "least_change_taken_as_resolved": "17%"}}}, "atoms_in_the_cell": {"Al": 13, "Ca": 3, "N": 9, "O": 53, "Si": 22}, "density_g_per_cm3": 2.819, "youngs_modulus_gpa": 126.122, "mean_coordination": 4.447, "mean_bond_length_angstrom": 1.821, "formation_energy_ev_per_atom": -2.796, "static_dielectric_constant": 6.785, "refractive_index": 1.654, "tauc_gap_ev": 6.295, "bulk_modulus_gpa": 84.781, "shear_modulus_gpa": 50.366, "electronic_dielectric_constant": 2.694, "hse06_gap_between_levels_at_gamma_ev": 4.788, "failures": [], "structure_from_the_learned_potential": {"cubic_cell_side_angstrom": 10.693, "positions_angstrom": {"Al": [[4.037, 7.425, 10.179], [8.599, 2.875, 0.268], [1.032, 7.364, 9.614], [3.04, 9.723, 2.752], [2.917, 1.81, 5.156], [6.64, 5.844, 4.413], [8.887, 6.665, 6.619], [6.208, 9.856, 9.407], [3.293, 4.979, 4.53], [2.7, 4.426, 9.76], [3.124, 9.993, 10.235], [9.046, 9.488, 8.022], [7.159, 8.644, 6.27]], "Ca": [[5.21, 4.682, 1.358], [0.857, 4.063, 6.543], [4.811, 10.532, 6.631]], "N": [[1.316, 8.06, 5.321], [3.333, 0.084, 1.189], [5.69, 0.405, 2.308], [9.292, 4.665, 10.605], [4.063, 5.646, 9.638], [9.905, 9.286, 1.314], [7.674, 2.364, 9.385], [7.055, 2.024, 4.126], [0.01, 7.106, 0.553]], "O": [[5.393, 8.219, 6.39], [4.567, 1.216, 4.757], [9.64, 2.974, 3.389], [0.093, 0.621, 2.876], [3.319, 6.648, 6.858], [6.703, 5.19, 9.921], [6.761, 8.623, 2.274], [2.526, 0.538, 9.221], [3.31, 4.845, 2.778], [2.84, 3.616, 0.613], [2.5, 3.257, 8.518], [4.585, 2.504, 2.518], [7.583, 3.24, 1.711], [8.15, 7.249, 10.498], [0.757, 2.033, 5.158], [4.299, 8.589, 3.26], [8.683, 5.983, 8.213], [5.773, 5.859, 7.554], [7.414, 6.889, 5.589], [8.241, 0.141, 2.479], [4.659, 9.028, 9.602], [3.088, 1.257, 6.812], [9.443, 2.807, 6.998], [7.246, 9.267, 8.121], [4.748, 7.245, 1.022], [5.228, 2.119, 0.117], [1.727, 8.674, 2.306], [1.082, 7.269, 7.902], [7.677, 4.566, 4.041], [3.018, 3.523, 5.377], [10.491, 7.179, 3.263], [5.966, 6.333, 2.911], [5.311, 3.418, 8.587], [6.931, 10.191, 5.412], [9.993, 8.756, 9.327], [10.165, 5.98, 5.687], [2.426, 8.278, 10.147], [7.115, 10.104, 0.165], [2.736, 9.277, 6.808], [8.98, 8.44, 6.625], [1.649, 2.705, 2.936], [4.9, 5.744, 5.129], [5.551, 0.676, 8.736], [7.138, 1.642, 6.811], [0.439, 10.44, 6.283], [9.271, 0.541, 7.851], [1.212, 5.466, 9.876], [1.655, 5.588, 4.673], [0.76, 4.746, 1.711], [0.749, 1.83, 7.648], [2.414, 10.555, 4.37], [9.622, 1.475, 0.666], [9.215, 0.921, 5.3]], "Si": [[2.163, 3.961, 2.029], [5.545, 1.563, 3.533], [4.558, 1.244, 1.341], [8.347, 1.974, 7.876], [7.618, 0.985, 5.366], [8.241, 5.748, 9.747], [5.965, 2.121, 9.344], [5.424, 5.013, 8.883], [10.388, 1.245, 6.485], [0.269, 2.072, 3.569], [0.511, 6.725, 4.661], [0.296, 8.11, 2.014], [0.049, 5.358, 0.408], [2.268, 1.68, 8.144], [9.419, 8.224, 0.067], [1.65, 9.72, 5.557], [9.67, 0.267, 1.736], [2.126, 7.738, 6.8], [8.015, 3.197, 3.289], [4.896, 6.697, 6.491], [5.384, 7.767, 2.405], [6.954, 10.148, 1.786]]}}, "structure_relaxed_by_dft": {"cubic_cell_side_angstrom": 10.671, "positions_angstrom": {"Al": [[4.01, 7.41, 10.158], [8.578, 2.876, 0.264], [0.992, 7.373, 9.588], [3.022, 9.702, 2.755], [2.919, 1.803, 5.144], [6.626, 5.827, 4.402], [8.868, 6.64, 6.602], [6.203, 9.824, 9.385], [3.295, 4.973, 4.516], [2.68, 4.423, 9.742], [3.109, 9.97, 10.224], [9.043, 9.462, 7.994], [7.149, 8.625, 6.251]], "Ca": [[5.217, 4.667, 1.359], [0.873, 4.063, 6.537], [4.802, 10.508, 6.623]], "N": [[1.313, 8.043, 5.308], [3.301, 0.092, 1.203], [5.698, 0.423, 2.266], [9.27, 4.648, 10.579], [4.043, 5.637, 9.616], [9.9, 9.28, 1.296], [7.651, 2.364, 9.367], [7.045, 2.02, 4.11], [10.66, 7.083, 0.565]], "O": [[5.379, 8.208, 6.377], [4.565, 1.198, 4.743], [9.629, 2.962, 3.371], [0.116, 0.613, 2.871], [3.31, 6.62, 6.84], [6.679, 5.165, 9.909], [6.761, 8.602, 2.267], [2.522, 0.549, 9.219], [3.311, 4.851, 2.763], [2.826, 3.593, 0.607], [2.499, 3.263, 8.491], [4.565, 2.505, 2.517], [7.555, 3.237, 1.703], [8.118, 7.231, 10.472], [0.762, 2.028, 5.161], [4.298, 8.584, 3.265], [8.651, 5.963, 8.193], [5.769, 5.854, 7.546], [7.393, 6.876, 5.577], [8.244, 0.143, 2.475], [4.648, 9.012, 9.593], [3.075, 1.247, 6.798], [9.422, 2.813, 6.981], [7.24, 9.239, 8.096], [4.726, 7.244, 1.019], [5.2, 2.128, 0.113], [1.726, 8.635, 2.309], [1.069, 7.232, 7.879], [7.673, 4.557, 4.041], [3.024, 3.516, 5.363], [10.442, 7.166, 3.262], [5.951, 6.316, 2.904], [5.293, 3.408, 8.549], [6.918, 10.167, 5.39], [9.986, 8.709, 9.3], [10.148, 5.953, 5.677], [2.401, 8.267, 10.123], [7.142, 10.064, 0.151], [2.733, 9.252, 6.806], [8.974, 8.415, 6.602], [1.66, 2.696, 2.94], [4.897, 5.727, 5.117], [5.541, 0.666, 8.722], [7.117, 1.645, 6.794], [0.436, 10.417, 6.285], [9.245, 0.54, 7.838], [1.201, 5.46, 9.863], [1.66, 5.577, 4.656], [0.761, 4.742, 1.723], [0.74, 1.828, 7.655], [2.405, 10.543, 4.363], [9.62, 1.491, 0.661], [9.202, 0.926, 5.286]], "Si": [[2.165, 3.953, 2.028], [5.539, 1.555, 3.517], [4.526, 1.25, 1.334], [8.326, 1.979, 7.862], [7.601, 0.984, 5.35], [8.218, 5.725, 9.73], [5.946, 2.119, 9.321], [5.401, 5.0, 8.866], [10.368, 1.248, 6.479], [0.279, 2.063, 3.573], [0.507, 6.708, 4.648], [0.288, 8.091, 2.013], [0.044, 5.339, 0.414], [2.265, 1.683, 8.134], [9.383, 8.21, 0.075], [1.646, 9.698, 5.553], [9.672, 0.277, 1.725], [2.118, 7.713, 6.786], [8.004, 3.192, 3.279], [4.889, 6.683, 6.477], [5.374, 7.754, 2.4], [6.959, 10.127, 1.774]]}}, "run_times": ["melt and quench on the learned potential PET-MAD-S 1.6 (with VASP's single points, to correct its pressure), 6 runs (98 to 101 atoms): 6,014 to 8,423 s each on 4 vCPUs (AMD EPYC).", "r²SCAN+rVV10 relaxation in VASP, 6 runs (98 to 101 atoms): 360 to 756 s each on 16 vCPUs (AMD EPYC, Intel Xeon).", "r²SCAN response to a field in VASP, 4 runs (100 to 101 atoms): 1,109 to 1,699 s each on 16 vCPUs (AMD EPYC, Intel Xeon).", "r²SCAN+rVV10 force constants in VASP, 4 runs (100 to 101 atoms): 394 to 684 s each on 16 vCPUs (AMD EPYC, Intel Xeon).", "r²SCAN+rVV10 elastic constants in VASP, 6 runs (98 to 101 atoms): 814 to 1,088 s each on 16 vCPUs (AMD EPYC, Intel Xeon).", "HSE06 levels in VASP, 4 runs (100 to 101 atoms): 140 to 217 s each on 16 vCPUs (AMD EPYC, Intel Xeon).", "r²SCAN optical spectrum in VASP, 4 runs (100 to 101 atoms): 568 to 705 s each on 16 vCPUs (AMD EPYC).", "r²SCAN response to a field in VASP (again, by damped steps, as the Born charges had missed their sum rule) (101 atoms): 1,323 s on 16 vCPUs (Intel Xeon)."]}